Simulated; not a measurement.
{"formula": "SrMgPtGa2", "space_group": "Imm2", "property": "relaxed structure and formation energy", "method": {"name": "r²SCAN", "program": "our DFT code", "known_error": "On alloys and other crystals with few anions or none in our tests, it missed measured formation enthalpies by 0.05 eV per atom and volumes by 1.5% on average. Its competing phases and elements may have used any of our builds. Put on one zero, their energies agreed within 0.13 meV per atom in nine of ten, but about one magnetic run in fifty ended in another state."}, "notes": ["A learned potential took the relaxation's first steps, and DFT finished it. No distortion of lower symmetry was looked for, except any that an order of spins or orbitals brings, so the crystal may be unstable against one.", "The values with spin–orbit coupling rest on a further run, with no atom moved. All the others leave it out. In our tests on six compounds, our DFT code and VASP differed by 0.01 eV per atom on average in the coupling's effect on the formation energy.", "The hull is built from a list of measured and predicted phases of these elements, in the same method. Most of those were relaxed by a learned potential and then loosely by DFT, which in a few left the potential's cell as it was.", "In our tests the cohesive energies of 22 transition metals missed by 0.4 eV per atom on average, and a compound carries its elements' errors in proportion.", "The states at the Fermi level are averaged over about 0.1 eV.", "A label such as Ga1 counts that element's sites, in the structure's order.", "The formation energy is relative to fcc Sr (ferromagnetic in r²SCAN, unlike the real metal; the moments lower that metal by about 8 meV per Sr atom), hcp Mg, fcc Pt and α-Ga.", "Our list of phases has no other structure of this formula, so none was compared."], "values": {"formation_energy_eV_per_atom": -0.691, "energy_above_hull_meV_per_atom": 53, "cohesive_energy_eV_per_atom": 3.66, "band_gap_eV": 0.0, "states_at_fermi_level_per_eV_per_atom": 0.54, "unenhanced_sommerfeld_coefficient_mJ_per_K2_per_mol_of_atoms": 1.28, "density_g_per_cm3": 6.94, "volume_Å3_per_atom": 21.36, "magnetic_order": "none", "formation_energy_with_spin_orbit_eV_per_atom": -0.676, "band_gap_with_spin_orbit_eV": 0.0, "states_at_fermi_level_with_spin_orbit_per_eV_per_atom": 0.54, "dimensions_of_bonding": 3, "is_polar": true, "nearest_neighbours_Å": {"Pt–Ga": 2.49, "Mg–Pt": 2.61, "Sr–Ga": 3.32}, "neighbours": {"Sr": "8 Ga (4 at 3.32, 2 at 3.49 and 2 at 3.58 Å), 4 Pt at 3.36 Å and 4 Mg (2 at 3.51 and 2 at 3.57 Å)", "Mg": "2 Pt at 2.61 Å, 6 Ga (2 at 2.74 and 4 at 3.10 Å) and 4 Sr (2 at 3.51 and 2 at 3.57 Å) [distorted cuboctahedron]", "Pt": "3 Ga (1 at 2.49 and 2 at 2.62 Å), 2 Mg at 2.61 Å and 4 Sr at 3.36 Å", "Ga1": "1 Pt at 2.49 Å, 2 Ga at 2.74 Å, 2 Mg at 2.74 Å and 4 Sr at 3.32 Å", "Ga2": "2 Pt at 2.62 Å, 2 Ga at 2.74 Å, 4 Mg at 3.10 Å and 4 Sr (2 at 3.49 and 2 at 3.58 Å) [distorted cuboctahedron]"}, "lowest_mixture_of_other_formulas": [{"formula": "SrGa2", "space_group": "P6/mmm", "share_of_atoms": 0.372, "formation_energy_eV_per_atom": -0.602, "structure_is_from": "the Materials Project"}, {"formula": "SrMgPt2Ga2", "space_group": "P-3m1", "share_of_atoms": 0.372, "formation_energy_eV_per_atom": -0.888, "structure_is_from": "Alexandria"}, {"formula": "Sr2Mg12Pt7", "space_group": "P-6", "share_of_atoms": 0.145, "formation_energy_eV_per_atom": -0.76, "structure_is_from": "Alexandria"}, {"formula": "Mg2PtGa", "space_group": "P6_3/mmc", "share_of_atoms": 0.11, "formation_energy_eV_per_atom": -0.709, "structure_is_from": "OQMD"}], "energy_above_that_mixture_meV_per_atom": 53}, "structure": {"cell": {"a": 4.378, "b": 4.397, "c": 11.096}, "sites": [["Sr", "2a", 0, 0, 0], ["Mg", "2b", 0, 0.5, 0.246], ["Pt", "2a", 0, 0, 0.6173], ["Ga", "2a", 0, 0, 0.3932], ["Ga", "2b", 0, 0.5, 0.7449]], "relaxed_in": "r²SCAN", "before_relaxation": {"source": "a calculated one from the Alexandria database", "space_group": "Imm2", "cell": {"a": 4.403, "b": 4.405, "c": 11.325}, "sites": [["Sr", "2a", 0, 0, 0], ["Mg", "2b", 0, 0.5, 0.2451], ["Pt", "2a", 0, 0, 0.616], ["Ga", "2a", 0, 0, 0.3935], ["Ga", "2b", 0, 0.5, 0.742]]}}, "notes_on_the_results": {"notes": ["No moments survive from a start with parallel spins. The first, coarse run had moments, which died in the relaxation."]}, "run_times": {"relaxation_and_ground_state": ["The learned potential PET-MAD, first guess at the structure, which DFT may not use (5 atoms): 11 s on 4 vCPUs (AMD EPYC).", "Our DFT code, r²SCAN single point, 4 runs (5 atoms): from 6 s (75 k-points, spin-polarised) to 19 s (864 k-points) on 4 vCPUs (AMD EPYC), summing to 42 s.", "Our DFT code, r²SCAN relaxation (5 atoms, 432 k-points, spin-polarised, 6 steps): 19 s on 16 vCPUs (AMD EPYC).", "Our DFT code, r²SCAN single point with band energies (5 atoms, 400 k-points, bands at 327 k-points): 35 s on 4 vCPUs (AMD EPYC).", "Our DFT code, r²SCAN single point with density of states (5 atoms, 243 k-points, 1,944-point k-mesh for the density of states): 19 s on 4 vCPUs (AMD EPYC).", "Our DFT code, r²SCAN+SOC single point with density of states (5 atoms, 243 k-points, 1,944-point k-mesh for the density of states): 25 s on 16 vCPUs (AMD EPYC).", "Together these used 19 vCPU-minutes."]}}